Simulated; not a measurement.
{"formula": "SrCaSn2P2", "space_group": "P4mm", "property": "Bader charges", "method": {"name": "r²SCAN+rVV10, with Bader's analysis of the density", "program": "our DFT code", "known_error": "In our tests on over 100 crystals, our DFT code's and VASP's mean charges of an element differed by 0.01 e in the median, and by about 0.3 e at most, in perchlorates, where our DFT code's match a calculation with all the electrons."}, "notes": ["A Bader charge is not an oxidation state: in a salt it's usually smaller, and in an alloy it also counts how the atoms share the space.", "Our own script averages the atoms' charges, and gives any maximum of the density on a bond between two like atoms of a non-metal or metalloid to those atoms.", "Electrons between the atoms, as in an electride, count as an atom's unless the density has a maximum there.", "The values leave out spin–orbit coupling."], "structure": {"cell": {"a": 4.266, "c": 8.847}, "sites": [["Sr", "1a", 0, 0, 0], ["Ca", "1b", 0.5, 0.5, 0.3262], ["Sn", "1a", 0, 0, 0.616], ["Sn", "1b", 0.5, 0.5, 0.7175], ["P", "1a", 0, 0, 0.3393], ["P", "1b", 0.5, 0.5, 0.9965]], "relaxed_in": "r²SCAN+rVV10", "starting_structure": "a calculated one from the Open Quantum Materials Database"}, "values": {"mean_charges_e": {"Sr": 1.43, "Ca": 1.48, "Sn": 0.09, "P": -1.54}, "mean_basin_volumes_Å3": {"Sr": 18.7, "Ca": 14.8, "Sn": 29.1, "P": 34.7}}, "ground_state": {"method": "r²SCAN+rVV10", "program": "our DFT code", "energy_above_hull_meV_per_atom": 13, "magnetic_order": "none"}, "run_times": {"this_property": ["Our DFT code, r²SCAN+rVV10 single point with Bader charges (6 atoms, 512 k-points): 19 s on 4 vCPUs (AMD EPYC)."]}}